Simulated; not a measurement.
{"formula": "KCu6Cl12", "space_group": "R-3", "property": "relaxed structure and formation energy", "method": {"name": "r²SCAN+rVV10", "program": "dft"}, "notes": ["A learned potential took the relaxation's first steps, and DFT finished it. No distortion of lower symmetry was looked for, except any that an order of spins or orbitals brings, so the crystal may be unstable against one.", "The hull is built from a list of measured and predicted phases of these elements, in the same method. Most of those were relaxed by a learned potential and then loosely by DFT, which in a few left the potential's cell as it was.", "In our tests the cohesive energies of 22 transition metals missed by 0.4 eV per atom on average, and a compound carries its elements' errors in proportion.", "The states at the Fermi level are averaged over about 0.1 eV.", "A label such as Cl1 counts that element's sites, in the structure's order.", "The formation energy is relative to bcc K, fcc Cu and Cl₂ molecules.", "Our list of phases has no other structure of this formula, so none was compared.", "r²SCAN binds monovalent Cu in halides too weakly against divalent Cu and the metal, by 0.3 to 0.5 eV for each Cu atom in our tests against measurement. So it makes the real CuCl, CuBr and CuI unstable, and halides with less Cu too stable.", "Without a U, r²SCAN+rVV10 can turn an insulating oxide or halide with moments into a metal.", "r²SCAN+rVV10 can give a metal moments that are too large, or that the real one lacks, and can choose the wrong order."], "caution": "Some of these results are doubtful; see the notes after them.", "values": {"formation_energy_eV_per_atom": -0.935, "energy_above_hull_meV_per_atom": 18, "cohesive_energy_eV_per_atom": 3.12, "band_gap_eV": 0.0, "states_at_fermi_level_per_eV_per_atom": 0.51, "unenhanced_sommerfeld_coefficient_mJ_per_K2_per_mol_of_atoms": 1.2, "density_g_per_cm3": 3.32, "volume_Å3_per_atom": 22.26, "magnetic_order": "ferromagnetic", "kind_of_order_is_decided_in_this_method": false, "net_moment_μB_per_formula_unit": 5.0, "dimensions_of_bonding": 3, "is_polar": false, "nearest_neighbours_Å": {"Cu–Cl": 2.24, "K–Cl": 3.34}, "neighbours": {"K": "12 Cl (6 at 3.34 and 6 at 3.90 Å)", "Cu": "6 Cl (4 at 2.24 to 2.37 and 2 at 2.86 to 2.98 Å) [CuCl₆ octahedron, uneven bonds, angles 79 to 103°]", "Cl1": "3 Cu (1 at 2.24, 1 at 2.34 and 1 at 2.86 Å, the nearest two 91° apart) and 1 K at 3.90 Å", "Cl2": "3 Cu (1 at 2.26, 1 at 2.37 and 1 at 2.98 Å, the nearest two 94° apart) and 1 K at 3.34 Å"}, "shortest_distances_of_other_pairs_Å": {"Cu–Cu": 3.28}, "lowest_mixture_of_other_formulas": [{"formula": "CuCl2", "space_group": "C2/m", "share_of_atoms": 0.553, "formation_energy_eV_per_atom": -0.804, "structure_is_from": "the Materials Project"}, {"formula": "KCuCl3", "space_group": "P2_1/c", "share_of_atoms": 0.263, "formation_energy_eV_per_atom": -1.425, "structure_is_from": "the Materials Project"}, {"formula": "Cu3Cl4", "space_group": "I-42m", "share_of_atoms": 0.184, "formation_energy_eV_per_atom": -0.725, "structure_is_from": "OQMD"}], "energy_above_that_mixture_meV_per_atom": 18}, "structure": {"cell": {"a": 14.839, "c": 6.653}, "sites": [["K", "3a", 0, 0, 0], ["Cu", "18f", 0.0029, 0.4983, 0.2461], ["Cl", "18f", 0.052, 0.818, 0.3435], ["Cl", "18f", 0.0531, 0.8171, 0.8455]], "relaxed_in": "r²SCAN+rVV10", "before_relaxation": {"source": "a calculated one from the Alexandria database", "space_group": "R-3", "cell": {"a": 15.847, "c": 6.701}, "sites": [["K", "3a", 0, 0, 0], ["Cu", "18f", 0.0022, 0.4992, 0.2485], ["Cl", "18f", 0.0612, 0.8207, 0.3385], ["Cl", "18f", 0.0634, 0.8261, 0.8408]]}}, "notes_on_the_results": {"notes": ["Through its 6 Cl, Cu shares edges with 2 Cu, and corners with 8 Cu (Cu–Cl–Cu 117 to 132°). That count leaves out K.", "The relaxed crystal is itself among the listed phases, one from Alexandria.", "The magnetic order is undecided, since the lowest states are too close to rank with confidence.", "Its Fermi level lies about 0.1 eV above a gap of about 0.6 eV, with 1 electron between them for every 19 atoms."], "on_the_method": {"known_error": "On compounds with a large volume per atom in our tests, it missed measured formation enthalpies by 0.06 eV per atom and volumes by 1.7% on average. Its competing phases and elements may have used any of our builds. Put on one zero, their energies agreed within 0.13 meV per atom in nine of ten, but about one magnetic run in fifty ended in another state."}}, "run_times": {"relaxation_and_ground_state": ["The learned potential PET-MAD, first guess at the structure, which DFT may not use (19 atoms): 15 s on 4 vCPUs (AMD EPYC).", "r²SCAN+rVV10 single point, 19 runs: from 6 s (19 atoms, 80 k-points, light settings) to 3.1 min (38 atoms, 128 k-points, spin-polarised) on 16 vCPUs, summing to 14 min.", "r²SCAN+rVV10 relaxation (19 atoms, 112 k-points, spin-polarised, 6 steps): 47 s on 16 vCPUs (Intel Xeon).", "r²SCAN+rVV10 single point with band energies, 2 runs (19 atoms, 256 k-points, spin-polarised): 43 s (bands at 22 k-points) and 67 s (bands at 112 k-points) on 16 vCPUs (Intel Xeon).", "Together these used 4.6 vCPU-hours."]}}